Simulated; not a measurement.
{"formula": "Co2ZrIn", "space_group": "P6_3/mmc", "property": "magnetocrystalline anisotropy and orbital moments", "method": {"name": "r²SCAN with spin–orbit coupling, in the projected form, by second variation, summed by tetrahedra, without the spins' canting", "program": "dft", "known_error": "On 20 ferromagnetic metals in our tests, given their measured structures and orders, it had the measured easy direction for 16 and the anisotropy constant within a factor of two for 10, but another order can reverse its sign. r²SCAN has no unique form for spins that can tilt. On 60 random magnets with small cells, in the DFT code but with smearing, older PAW data and coarser k-meshes, the spin–orbit part in its multicollinear form, which we trust less, differed from the projected form's by a median of 21%, and had the other sign for 6."}, "notes": ["In the calculated order, spins are parallel out to 2.26 Å, and opposed in 1/3 of the Co–Co pairs at 2.98 Å. The real crystal's pattern can be another.", "The anisotropy is for 0 K, and includes the dipolar energy. We haven't tested the orbital moments against measurements.", "The remaining notes are on the crystal's structure and ground state.", "r²SCAN puts the magnetic metals Cr, Fe and Co too low in energy beside many of their compounds, so one that has been made can seem unstable, most of all where that element is among its competing phases.", "r²SCAN can give a metal moments that are too large, or that the real one lacks, and can choose the wrong order."], "caution": "The crystal's structure or ground state is in some doubt; see the notes after the results.", "structure": {"cell": {"a": 4.423, "c": 7.609}, "sites": [["Co", "4f", "1/3", "2/3", 0.6013], ["Zr", "2a", 0, 0, 0], ["In", "2c", "1/3", "2/3", 0.25]], "relaxed_in": "r²SCAN", "starting_structure": "a calculated one from the Open Quantum Materials Database"}, "values": {"anisotropy_constant_MJ_per_m3": 0.32, "anisotropy_energy_meV_per_magnetic_atom": 0.065, "easy_axis": "a", "hard_axis": "[120]", "direction_is_clear_of_the_k_point_error": true, "orbital_moments_μB": {"spins along a": {"Co": 0.067}, "spins along c": {"Co": 0.06}}}, "ground_state": {"method": "r²SCAN", "program": "dft", "energy_above_hull_meV_per_atom": 79, "magnetic_order": "antiferromagnetic"}, "notes_on_the_results": {"notes": ["Spin–orbit coupling is added to the collinear state by second variation. In r²SCAN the spin moments within atomic spheres are Co ±1.45 μB.", "The easiest direction is a. Spins along c cost 0.065 meV per magnetic atom more, and along [120], the hardest, 0.078. The barrier between the first two is K = 0.323 MJ/m³, to within about 0.035 from the k-points and how they are summed. The order has less symmetry than the crystal, and this is for the domain whose spins are reversed by the shortest step along [110] and kept by that along a.", "In meV per magnetic atom, the energy along c less that along a is made of +0.089 from spin–orbit coupling in second variation with smearing, −0.014 from removing the smearing and −0.010 from the dipolar fields between the atoms (without a sample's shape). Half the change in each element's spin–orbit energy is Co +0.074, Zr +0.006, In +0.010. That splits what two elements cause together equally between them, and would add up to the first part if second order were exact.", "Orbital moments are means over a site's atoms, projected on orthogonalised (Löwdin) atomic orbitals, in second variation, and positive where parallel to the atom's spin.", "The dipolar part is summed over the spin density of the run without spin–orbit coupling. It leaves out each atom's field on itself, taking an atom to be all the points that lie nearest to it. With touching spheres as the atoms, it would be −0.011 meV per magnetic atom, in place of −0.010.", "In its projected form, r²SCAN sees the spin density only along the direction that is being tested, so a tilt of the spins away from that direction has no exchange field. Symmetry lets the spins cant when they lie along some of these directions. The projected form leaves out the energy of that canting, which can exceed the whole anisotropy, and reverse its sign.", "The finest k-mesh has 1,800 points. The directions' energies are summed on it by tetrahedra, which have no smearing but converge more slowly with the k-mesh. The density, the spin and orbital moments and the elements' shares have a Gaussian smearing of 0.1 eV. The PAW data and the cutoff, of 561 eV, are the defaults of the DFT code.", "The remaining notes are on the crystal's structure and ground state.", "The crystal lies 79 meV per atom above another structure of this formula, one from the Materials Project in space group Fm-3m.", "In its magnetic order, a distortion strains the crystal by up to 0.7% and shifts atoms by up to 0.02 Å, which is averaged out in the structure that is given."]}, "run_times": {"this_property": ["r²SCAN single point (16 atoms, 225 k-points, spin-polarised): 52 s on 8 vCPUs (Intel Xeon).", "NumPy and SciPy, dipolar sum over the spin density: 7 s on 8 vCPUs (Intel Xeon).", "r²SCAN single point with force-theorem magnetic anisotropy, continued from the converged state (16 atoms, 225 k-points, 1,800-point k-mesh for the non-self-consistent bands, spin-polarised): 9.9 min on 8 vCPUs (Intel Xeon).", "Together these used 87 vCPU-minutes."]}}